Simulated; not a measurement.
{"formula": "Mg3AuGa", "space_group": "C2/m", "property": "Mössbauer parameters", "of": {"nucleus": "197Au"}, "method": {"name": "r²SCAN", "program": "dft", "known_error": "Those of linear gold(I) were 11 to 38% too small, and those of square-planar gold(III) up to 1.9 mm/s off, most of all where the measured one is near zero."}, "notes": ["Spin–orbit coupling is left out, which can move the gradients at and beside Au. In our tests it moved some heavy elements' by next to nothing, and Bi's in Bi₂Se₃ by over half.", "Where the asymmetry is near 1, the signs and Vzz's axis say little.", "The line was fitted to shifts from −1.47 to +2.45 mm/s, so one outside that range may be further off."], "values": {"sites": {"Au": {"isomer_shift_mm_per_s": null, "quadrupole_splitting_mm_per_s": 1.1, "Vzz_1e21_V_per_m2": 9.14, "asymmetry": 0.92, "Vzz_axis": "at 89° to its shortest bond (to Mg)"}}}, "structure": {"cell": {"a": 9.732, "b": 4.391, "c": 9.655, "beta": 107.6}, "sites": [["Mg", "4i", 0.0967, 0, 0.3992], ["Mg", "4i", 0.2475, 0, 0.7527], ["Mg", "4i", 0.404, 0, 0.0946], ["Au", "4i", 0.1204, 0, 0.1187], ["Ga", "4i", 0.3886, 0, 0.3882]], "relaxed_in": "r²SCAN", "starting_structure": "a calculated one from the Alexandria database"}, "ground_state": {"method": "r²SCAN", "program": "dft", "energy_above_hull_meV_per_atom": 69, "magnetic_order": "none"}, "notes_on_the_results": {"notes": ["The parameters are for atoms at rest. Velocities are for the γ ray of 77.3 keV. The splitting has the sign of eQVzz, for the ground level's tabulated quadrupole moment Q of +547 mb (Stone, IAEA, INDC(NDS)-0833, 2021).", "At Au the isomer shift comes out as +4.80 mm/s.", "By Löwdin's projections in the DFT code, Au's d orbitals hold 9.80 electrons, and dxy + dx²−y² − (dxz + dyz)/2 − dz² is −0.03, with z along the axis of Vzz. These counts move charge from anions to cations, so they compare only between sites with like neighbours, and to about 0.03 electron. A positive imbalance makes Vzz more positive, but uneven p orbitals, which aren't counted, often outweigh it.", "The isomer shift is against a source in Pt, from the density at the nucleus by a straight line that is fitted to the measured shifts of 12 sites. It misses those by nearly a fifth of their range, so the shift isn't given as a value."]}, "run_times": {"this_property": ["r²SCAN single point with electric field gradients (10 atoms, 2,160 k-points): 69 s on 16 vCPUs (Intel Xeon).", "r²SCAN single point with electric field gradients on a coarser k-mesh as a check (10 atoms, 1,024 k-points): 52 s on 4 vCPUs (Intel Xeon).", "r²SCAN single point (10 atoms, 480 k-points): 17 s on 16 vCPUs (AMD EPYC).", "Together these used 26 vCPU-minutes."]}}